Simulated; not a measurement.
{"title": "Ligand exchange on a hydrogen-ended face, on Si(100)-(2×1), with one H on each dimer atom: PO(OMe)₃ binds at Si–H and loses OMe as MeOH", "sort": "ligand exchange on a hydrogen-ended face", "process": "Steps of this sort occur in a precursor's half-cycle of atomic layer deposition. These molecules and this surface are one of many combinations that were calculated for comparison, and need not be a working process.", "equation": "Si–H* + PO(OMe)₃ → Si–PO(OMe)₂* + MeOH", "notation": "A star marks what is bound to the surface. OMe is methoxo.", "surface": "Si(100)-(2×1), with one H on each dimer atom", "molecules": ["PO(OMe)₃, trimethyl phosphate", "MeOH, methanol"], "series": [{"series": "on several surfaces: PO(OMe)₃ binds at X–H and loses OMe as MeOH", "what_changes": "the surface", "here": "Si(100)-(2×1), with one H on each dimer atom"}, {"series": "on Si(100)-(2×1), with one H on each dimer atom: POL₃ binds at Si–H and loses L as HL", "what_changes": "the ligand L", "here": "OMe"}], "method": {"slab": "The slab was cut from the bulk crystal, with 7 atomic layers and an H-capped back. The lowest 2 layers and their H are held. The cell has r²SCAN+rVV10's own lattice constants. This is the flat monohydride, whereas a wafer that was last cleaned in HF is rougher and richer in H. For this record DFT relaxed all but the 32 held atoms of the slab's 80 (Si₅₆H₂₄), in a periodic cell of 10.87 by 10.87 Å at 90° (1.18 nm²) that is 30 Å high. Any DFT that went into making the slab beforehand, as for its lattice constants, was done in our DFT code, another plane-wave PAW code.", "dft": "Plane-wave PAW DFT in VASP 6.6.1, with a cutoff of 500 eV, a 2×2 mesh of k-points shifted from Γ by 0.5 and 0.5 of a step, Gaussian smearing of 0.01 eV and a dipole correction. Each gas is one molecule in a box, at the same cutoff. The PAW datasets are VASP's C_GW_new, H_GW, O_GW_new, P_h and Si, whose projectors are applied in real space on slabs. Structures were converged on r²SCAN+rVV10's own forces, to 0.03 eV/Å unless a doubt says otherwise, by our optimiser, in which a learned potential only chooses the next point. Each energy is then a single point from a fresh start, with its total moment held at a whole number. Where a closed shell on a slab had orbitals that polarise easily, or a narrow gap, a start with opposed moments was tried too, and a triplet if that won, if the gap was narrow or, in r²SCAN+rVV10, if one atom had filled and empty levels close together. A molecule with a small gap was tried at other total moments. Other methods began from r²SCAN+rVV10's moments, and on a slab kept an open shell's total. The lowest state is given, and that search can miss a lower one. The values in HSE06-D3(BJ), rev-vdW-DF2 and RPBE are such single points on r²SCAN+rVV10's structures, and not those methods' own minima or saddles. RPBE has no dispersion term, so can put a state that dispersion binds, as it does a large adsorbed molecule, far too high. Short launches in RPBE start each run, seed its spins, and print the charges of r²SCAN+rVV10's orbitals, which they then hold still. Their energies and forces, of which VASP can warn, aren't used.", "search": "Paths were searched with the potential PET-MAD (PET-MAD-S 1.6, learned from r²SCAN without spin), with D3(BJ) added. From 2 choices of reacting atoms it relaxed 224 poses with the bonds half made, tried to climb from 40 of them to saddles, and drove the bonds from 20 other starts, and found 16 paths, repeats included. A second learned potential made 184 further searches for saddles and relaxed 200 poses of the adsorbed gas. The path that is given began as the second potential's proposal. 6 of the lowest paths were then tried in DFT. The record gives one that runs downhill from the gas if there is one, and otherwise the lowest, preferring those without side reactions. Each saddle has a negative curvature in DFT, and was followed down on both sides. A lower path, or another reaction altogether, may exist. Any barrier between the gas and the path's start wasn't searched for in DFT.", "clusters": "A value “on a cluster” is the slab's in HSE06-D3(BJ), plus the named method's less HSE06-D3(BJ)'s on C3H19O4PSi4, which is cut from each structure around the reacting atoms, with H on its 8 cut bonds. A gas is its own cluster. Those runs are PySCF's, all-electron and scalar-relativistic (X2C), with density fitting and no counterpoise correction. The functionals are in x2c-TZVPPall with added diffuse functions, and the VV10 and rVV10 terms are evaluated on densities that were converged without them. Whatever the cluster leaves out, such as most of a molecule's binding by dispersion, stays the hybrid's. As a test of the cut, the change from r²SCAN+rVV10 to HSE06-D3(BJ) in the barrier differs by 0.03 eV between cluster and slab, or 1% of that value. In six other cases, ωB97M-V's values on a cluster lay a mean 0.07 eV (6%) from its values on the whole slab in our DFT code, mostly binding more, and 0.19 eV (25%) for one adsorption.", "zero_point_terms": "They are harmonic, from the vibrations of 15 atoms at and around the reacting bonds, with all the others held. Each is for r²SCAN+rVV10's own states, and needn't suit a method whose value is between others. None is given for a value whose free molecule isn't wholly among those atoms. DFT's are from central differences of 0.03 Å, which soften the turning of an X–H, so that a free H₂'s or HF's reads up to about 200i cm⁻¹. "}, "known_errors": ["This sort of step hasn't been checked against measurements. Where 17 of our saddles' energies from the gas were set against experiments, mostly for small molecules on silicon and metals, r²SCAN+rVV10 was off by 0.38 eV on average (70% of their mean size), and too low in 16. On the same structures the error was 0.30 eV (55%) in rev-vdW-DF2, 0.28 eV (51%) in RPBE. These checks, and any counts of repeated searches, are from calculations in our DFT code, another code. On our DFT code's structures for 81 cases, VASP's barriers and energies differed from that code's by a mean 0.016 eV in r²SCAN+rVV10 (1.4% of their mean size), by 0.009 eV or less in HSE06-D3(BJ) and RPBE (under 1%), and by 0.031 eV in rev-vdW-DF2 (3%). In the 38 quickest of 64 cases that were repeated whole, r²SCAN+rVV10's values differed by a median 0.013 eV (1%). But three of those searches ended with another path or site, and had values up to fourfold, or 1.5 eV, apart.", "In 97 random steps of this kind, searched with one potential, a second search with twice the tries found a path more than 0.1 eV lower, or one with no barrier, in 16, where barriers averaged 0.9 eV. Three slower ones hadn't ended, and neither search can find a mechanism that wasn't among its routes.", "In our DFT code, a finer k-mesh moved barriers and reaction energies by under 0.01 eV on average (under 1%), and by 0.17 eV at most.", "Energies are electronic ones, extrapolated to no smearing, with no zero-point, thermal or entropy terms and no spin–orbit coupling. They hold for this slab and coverage, and the slab's size wasn't varied for this case."], "reacting_bonds": {"site_and_mechanism": "at a SiH bonded to three Si, with that group's own hydrogen", "bonds_to_form": ["H79–O84", "P81–Si55"], "bonds_to_break": ["Si55–H79", "P81–O84"]}, "outcome": "One saddle was found on the path.", "values": [{"quantity": "barrier", "definition": "The energy of the saddle less that of the path's start.", "eV": {"r²SCAN+rVV10": 2.76, "HSE06-D3(BJ)": 2.77, "rev-vdW-DF2": 2.51, "RPBE": 2.77, "ωB97M-V on a cluster": 3.04}, "agreement": "The slab's 3 methods with dispersion span 0.26 eV, or 9% of r²SCAN+rVV10's value.", "zero_point_term_to_add_eV": {"r²SCAN+rVV10": -0.02}}, {"quantity": "saddle's energy from the gas", "definition": "The energy of the saddle less that of the reactants apart. It's negative where the saddle lies below the gas's level.", "eV": {"r²SCAN+rVV10": 2.27, "HSE06-D3(BJ)": 2.18, "rev-vdW-DF2": 2.02, "RPBE": 3.21, "ωB97M-V on a cluster": 2.46}, "agreement": "The slab's 3 methods with dispersion agree on the sign, and span 0.25 eV, or 11% of r²SCAN+rVV10's value. RPBE, without dispersion, has the same sign as r²SCAN+rVV10."}, {"quantity": "reverse barrier", "definition": "The energy of the saddle less that of the path's end.", "eV": {"r²SCAN+rVV10": 2.19, "HSE06-D3(BJ)": 2.29, "rev-vdW-DF2": 2.09, "RPBE": 2.31, "ωB97M-V on a cluster": 2.41}, "agreement": "The slab's 3 methods with dispersion span 0.20 eV, or 9% of r²SCAN+rVV10's value.", "zero_point_term_to_add_eV": {"r²SCAN+rVV10": -0.04}}, {"quantity": "largest rise", "definition": "Each method's own largest rise from one state to a later one, between the reactants and the products, among the states that it calculated. In r²SCAN+rVV10 it's from the path's start to the saddle.", "eV": {"r²SCAN+rVV10": 2.76, "HSE06-D3(BJ)": 2.77, "rev-vdW-DF2": 2.51, "RPBE": 3.21, "ωB97M-V on a cluster": 3.04}, "agreement": "The slab's 3 methods with dispersion span 0.26 eV, or 9% of r²SCAN+rVV10's value.", "zero_point_term_to_add_eV": {"r²SCAN+rVV10": -0.02}}, {"quantity": "adsorption energy", "definition": "The energy of the path's start less that of the reactants apart. It's negative where the gas binds, before it reacts. Only places near the reacting sites were searched.", "eV": {"r²SCAN+rVV10": -0.49, "HSE06-D3(BJ)": -0.58, "rev-vdW-DF2": -0.49, "RPBE": 0.43, "ωB97M-V on a cluster": -0.58}, "agreement": "The slab's 3 methods with dispersion agree on the sign, and span 0.09 eV, or 18% of r²SCAN+rVV10's value. RPBE, without dispersion, has the opposite sign to r²SCAN+rVV10."}, {"quantity": "reaction energy", "definition": "The energy of the products apart less that of the reactants apart. It's negative where the step releases energy. The surface after was relaxed from this path's end, and may not be in its lowest form.", "eV": {"r²SCAN+rVV10": 0.34, "HSE06-D3(BJ)": 0.12, "rev-vdW-DF2": 0.17, "RPBE": 0.66, "ωB97M-V on a cluster": 0.31}, "agreement": "The slab's 3 methods with dispersion agree on the sign, and span 0.22 eV, or 65% of r²SCAN+rVV10's value. RPBE, without dispersion, has the same sign as r²SCAN+rVV10."}, {"quantity": "reaction energy before anything leaves", "definition": "The energy of the path's end less that of the reactants apart.", "eV": {"r²SCAN+rVV10": 0.08, "HSE06-D3(BJ)": -0.11, "rev-vdW-DF2": -0.07, "RPBE": 0.9, "ωB97M-V on a cluster": 0.05}, "agreement": "The slab's 3 methods with dispersion disagree on the sign, and span 0.19 eV. RPBE, without dispersion, has the same sign as r²SCAN+rVV10."}, {"quantity": "desorption energy of what leaves", "definition": "The energy of the products apart less that of the path's end. It includes the surface's relaxation afterwards, and no barrier to it was searched for.", "eV": {"r²SCAN+rVV10": 0.26, "HSE06-D3(BJ)": 0.23, "rev-vdW-DF2": 0.24, "RPBE": -0.24, "ωB97M-V on a cluster": 0.26}, "agreement": "The slab's 3 methods with dispersion agree on the sign, and span 0.03 eV, or 12% of r²SCAN+rVV10's value. RPBE, without dispersion, has the opposite sign to r²SCAN+rVV10.", "zero_point_term_to_add_eV": {"r²SCAN+rVV10": -0.02}}], "rate_constants": {"about": "log₁₀ of rates in s⁻¹ over one saddle at one site, by harmonic transition-state theory. Each takes its method's energies, and r²SCAN+rVV10's quantum vibrations of the atoms that the zero-point terms cover, with those under 50 cm⁻¹ raised to that. The spread is that of the methods with dispersion. It isn't the whole error, since tunnelling, other paths, anharmonic motion and the other atoms' entropy are left out. None is given where a barrier is too low for the theory, or from a molecule that the method binds by under 3kT. They haven't been checked against measurements, and aren't rates of growth or etching.", "tables": [{"of": "From the path's start over the saddle. The molecule can desorb instead, so this doesn't rank gases by how readily they react.", "rates": [{"celsius": 100, "log10_per_second": {"r²SCAN+rVV10": -24.7, "HSE06-D3(BJ)": -24.7, "rev-vdW-DF2": -21.2, "RPBE": null, "ωB97M-V on a cluster": -28.4}, "spread_in_decades": 7.2}, {"celsius": 200, "log10_per_second": {"r²SCAN+rVV10": -16.8, "HSE06-D3(BJ)": -16.8, "rev-vdW-DF2": -14.0, "RPBE": null, "ωB97M-V on a cluster": -19.7}, "spread_in_decades": 5.7}, {"celsius": 300, "log10_per_second": {"r²SCAN+rVV10": -11.6, "HSE06-D3(BJ)": -11.7, "rev-vdW-DF2": -9.4, "RPBE": null, "ωB97M-V on a cluster": -14.0}, "spread_in_decades": 4.6}, {"celsius": 400, "log10_per_second": {"r²SCAN+rVV10": -8.0, "HSE06-D3(BJ)": -8.0, "rev-vdW-DF2": -6.1, "RPBE": null, "ωB97M-V on a cluster": -10.1}, "spread_in_decades": 4.0}]}, {"of": "Backwards from the path's end over the saddle. The molecule can desorb instead, so this doesn't rank gases by how readily they react.", "rates": [{"celsius": 100, "log10_per_second": {"r²SCAN+rVV10": -17.8, "HSE06-D3(BJ)": -19.2, "rev-vdW-DF2": -16.5, "RPBE": null, "ωB97M-V on a cluster": -20.7}, "spread_in_decades": 4.2}, {"celsius": 200, "log10_per_second": {"r²SCAN+rVV10": -11.8, "HSE06-D3(BJ)": -12.8, "rev-vdW-DF2": -10.7, "RPBE": null, "ωB97M-V on a cluster": -14.1}, "spread_in_decades": 3.4}, {"celsius": 300, "log10_per_second": {"r²SCAN+rVV10": -7.8, "HSE06-D3(BJ)": -8.7, "rev-vdW-DF2": -6.9, "RPBE": null, "ωB97M-V on a cluster": -9.7}, "spread_in_decades": 2.8}, {"celsius": 400, "log10_per_second": {"r²SCAN+rVV10": -5.1, "HSE06-D3(BJ)": -5.8, "rev-vdW-DF2": -4.3, "RPBE": null, "ωB97M-V on a cluster": -6.7}, "spread_in_decades": 2.4}]}]}, "notes": ["A separate search over sites and conformers found no product of this equation alone that lies more than 0.05 eV below this path's.", "HSE06-D3(BJ)'s exact exchange is on VASP's coarser grid (PRECFOCK = Fast). "], "states": {"about": "All of these are r²SCAN+rVV10's, unless a key names another method. An atom's number is its place in the cell, and a bonded neighbour is any atom within about 1.3 times the sum of the covalent radii, which at a saddle can be a mere contact. Energies count from the surface before the step, with any arriving gas far away. An imaginary wavenumber is from DFT's curvature along a direction that the optimiser's model gave, so its size is roughly a lower limit. Stiff vibrations are the harmonic ones above 1300 cm⁻¹, of the atoms around the reacting bonds alone. A slab's gap and edges are those of the whole thin slab at its k-points, surface states and underside included, so they aren't the material's own. Those points omit Γ, so they can overstate even the slab's gap, and serve only to compare states. Where a molecule has no bound empty level, its LUMO is a state of its box. The dipole is the whole cell's, and is positive where its positive end is on top. Bader's charges are left out where their basins were doubtful, and on a slab with covalent bonds between like atoms, where their signs can mislead. Hirshfeld's are on another scale, and are usually several times smaller. ", "in_order": [{"state": "the surface before the step", "is": "a minimum", "lengths_Å": {"Si55–H79": 1.49}, "stiff_vibrations_per_cm": [2152, 2159], "bonded_neighbours_Å": {"Si55": "H79 1.49, Si47 2.35, Si42 2.36, Si54 2.41", "H79": "Si55 1.49"}, "hirshfeld_charges_e": {"Si55": 0.07, "H79": -0.07}, "gap_eV": {"r²SCAN+rVV10": 1.69, "HSE06-D3(BJ)": 2.12}, "band_edges_from_the_vacuum_eV": {"r²SCAN+rVV10": {"highest_filled": -5.26, "lowest_empty": -3.56}, "HSE06-D3(BJ)": {"highest_filled": -5.5, "lowest_empty": -3.38}}, "dipole_e_Å": 0.04}, {"state": "the arriving gas", "is": "a molecule of PC₃H₉O₄", "lengths_Å": {"P81–O84": 1.58}, "stiff_vibrations_per_cm": [1461, 1482, 1493, 3027, 3109, 3141], "bonded_neighbours_Å": {"P81": "O82 1.46, O94 1.58, O84 1.58, O89 1.58", "O84": "C83 1.44, P81 1.58"}, "hirshfeld_charges_e": {"P81": 0.51, "O84": -0.17}, "homo_lumo_gap_eV": {"r²SCAN+rVV10": 6.92, "HSE06-D3(BJ)": 7.53}}, {"state": "the path's start", "is": "a minimum", "energy_eV": -0.49, "lengths_Å": {"H79–O84": 2.79, "P81–Si55": 4.26, "Si55–H79": 1.49, "P81–O84": 1.58}, "stiff_vibrations_per_cm": [1463, 1478, 1481, 2145, 2212, 3027, 3111, 3140], "bonded_neighbours_Å": {"Si55": "H79 1.49, Si47 2.35, Si42 2.36, Si54 2.40", "H79": "Si55 1.49", "P81": "O82 1.47, O94 1.58, O84 1.58, O89 1.58", "O84": "C83 1.44, P81 1.58"}, "hirshfeld_charges_e": {"Si55": 0.07, "H79": -0.07, "P81": 0.52, "O84": -0.17}, "gap_eV": {"r²SCAN+rVV10": 1.69, "HSE06-D3(BJ)": 2.12}, "dipole_e_Å": 0.24}, {"state": "the saddle", "is": "a saddle", "energy_eV": 2.27, "lengths_Å": {"H79–O84": 1.03, "P81–Si55": 2.97, "Si55–H79": 2.09, "P81–O84": 1.84}, "angles_deg": {"Si55–H79–O84": 140, "P81–O84–H79": 100, "H79–Si55–P81": 49, "O84–P81–Si55": 71}, "imaginary_wavenumber_per_cm": 243, "stiff_vibrations_per_cm": [1427, 1453, 1480, 2088, 2652, 3063, 3165, 3190], "bonded_neighbours_Å": {"Si55": "Si47 2.36, Si42 2.37, Si54 2.44", "H79": "O84 1.03", "P81": "O82 1.47, O89 1.58, O94 1.60, O84 1.84", "O84": "H79 1.03, C83 1.47, P81 1.84"}, "hirshfeld_charges_e": {"Si55": -0.06, "H79": 0.09, "P81": 0.49, "O84": -0.07}, "gap_eV": {"r²SCAN+rVV10": 1.68, "HSE06-D3(BJ)": 2.11}, "dipole_e_Å": 0.78}, {"state": "the path's end", "is": "a minimum", "energy_eV": 0.08, "lengths_Å": {"H79–O84": 0.96, "P81–Si55": 2.26, "Si55–H79": 4.11, "P81–O84": 3.6}, "bonded_neighbours_Å": {"Si55": "P81 2.26, Si47 2.35, Si42 2.35, Si54 2.40", "H79": "O84 0.96", "P81": "O82 1.48, O94 1.59, O89 1.60, Si55 2.26", "O84": "H79 0.96, C83 1.42"}, "hirshfeld_charges_e": {"Si55": 0.05, "H79": 0.12, "P81": 0.39, "O84": -0.2}, "gap_eV": {"r²SCAN+rVV10": 1.69, "HSE06-D3(BJ)": 2.12}, "dipole_e_Å": 0.4}, {"state": "the surface after the step", "is": "a minimum", "lengths_Å": {"P81–Si55": 2.26}, "stiff_vibrations_per_cm": [2166], "bonded_neighbours_Å": {"Si55": "P81 2.26, Si47 2.35, Si42 2.35, Si54 2.40", "P81": "O82 1.48, O94 1.59, O89 1.61, Si55 2.26"}, "hirshfeld_charges_e": {"Si55": 0.04, "P81": 0.39}, "gap_eV": {"r²SCAN+rVV10": 1.69, "HSE06-D3(BJ)": 2.12}, "band_edges_from_the_vacuum_eV": {"r²SCAN+rVV10": {"highest_filled": -4.91, "lowest_empty": -3.23}, "HSE06-D3(BJ)": {"highest_filled": -5.18, "lowest_empty": -3.07}}, "dipole_e_Å": 0.27}, {"state": "the leaving gas", "is": "a molecule of CH₄O", "lengths_Å": {"H79–O84": 0.96}, "stiff_vibrations_per_cm": [1368, 1466, 1488, 1501, 2982, 3037, 3104, 3794], "bonded_neighbours_Å": {"H79": "O84 0.96", "O84": "H79 0.96, C83 1.42"}, "hirshfeld_charges_e": {"H79": 0.16, "O84": -0.24}, "homo_lumo_gap_eV": {"r²SCAN+rVV10": 6.38, "HSE06-D3(BJ)": 7.04}}]}, "structures": {"about": "Positions in Å of the reacting groups and the atoms that hold them, with the vacuum along +z. The slab is periodic in its plane, so two bonded atoms may be printed a cell apart. The minima and saddles are r²SCAN+rVV10's.", "the path's start": "Si42 6.88 9.43 13.72; Si47 9.58 12.15 13.75; Si54 10.38 8.64 14.91; Si55 8.68 10.33 14.94; H79 8.33 10.62 16.35; P81 7.46 12.88 18.13; O82 7.84 13.26 16.76; C83 9.83 11.96 18.65; O84 8.41 11.85 18.85; H85 10.08 11.73 17.61; H86 10.19 12.96 18.89; H87 10.29 11.23 19.31; C88 5.68 11.08 17.47; O89 6.04 12.20 18.30; H90 6.28 10.21 17.73; H91 5.82 11.33 16.41; H92 4.62 10.89 17.66; C93 6.54 15.19 18.86; O94 7.37 14.05 19.17; H95 6.81 15.97 19.56; H96 6.72 15.52 17.84; H97 5.49 14.92 18.98", "the saddle": "Si42 6.89 9.45 13.75; Si47 9.57 12.12 13.73; Si54 10.33 8.70 14.92; Si55 8.61 10.42 15.05; H79 9.51 10.50 16.93; P81 8.16 12.26 17.34; O82 8.09 13.23 16.24; C83 10.75 11.31 18.53; O84 9.50 11.07 17.78; H85 11.23 12.21 18.14; H86 10.48 11.42 19.57; H87 11.36 10.43 18.35; C88 5.86 10.97 17.06; O89 6.85 11.58 17.90; H90 6.06 9.91 16.97; H91 5.84 11.44 16.08; H92 4.90 11.14 17.56; C93 7.98 14.28 18.95; O94 8.61 13.01 18.68; H95 8.41 14.64 19.88; H96 8.17 14.97 18.14; H97 6.90 14.14 19.08", "the path's end": "Si42 6.85 9.43 13.73; Si47 9.60 12.15 13.69; Si54 10.37 8.66 14.96; Si55 8.67 10.35 14.89; H79 8.43 7.08 17.36; P81 8.16 11.49 16.78; O82 7.78 12.88 16.45; C83 8.88 8.26 18.85; O84 8.22 7.98 17.62; H85 9.97 8.33 18.73; H86 8.51 9.22 19.20; H87 8.65 7.50 19.61; C88 5.71 10.87 17.42; O89 7.11 10.76 17.74; H90 5.19 10.13 18.03; H91 5.53 10.66 16.36; H92 5.35 11.88 17.65; C93 9.69 12.19 18.78; O94 9.49 11.32 17.64; H95 10.72 12.04 19.10; H96 9.53 13.23 18.49; H97 9.00 11.92 19.58"}, "run_times": ["search for the step's paths with the learned potential PET-MAD and D3(BJ) (97 atoms): 5,813 s on 16 vCPUs (AMD EPYC).", "first guesses at the step's saddles with the learned potential PET-MAD and D3(BJ) (97 atoms): 400 s on 16 vCPUs (AMD EPYC).", "searches for saddles and their ends with a learned potential, and not DFT, 3 runs (97 atoms): 60 to 313 s each on one shared H100.", "relaxations with a learned potential, and not DFT, 2 runs (91 to 97 atoms): 25 to 39 s each on one shared H100.", "checks of the proposed structures with the learned potential PET-MAD and D3(BJ), 2 runs (97 atoms): 46 to 138 s each on 8 vCPUs (AMD EPYC, Intel Xeon).", "search for the lowest product with the learned potential PET-MAD and D3(BJ) (97 atoms): 431 s on 16 vCPUs (AMD EPYC).", "single points of a molecule or a capped cluster in HSE06-D3(BJ), ωB97M-V, r²SCAN+rVV10, in a triple-zeta basis, in PySCF, 4 runs (6 to 25 atoms): 28 to 262 s each on 8 vCPUs (AMD EPYC).", "single points of a molecule or a capped cluster in HSE06-D3(BJ), ωB97M-V, r²SCAN+rVV10, in a triple-zeta basis, in PySCF, 3 runs (31 atoms): 185 to 296 s each on 16 vCPUs (AMD EPYC, Intel Xeon)."]}